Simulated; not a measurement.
{"formula": "ZnAl2O4", "space_group": "Fd-3m", "property": "relaxed structure and ground state", "method": {"name": "r²SCAN", "program": "VASP 6.6.1", "in_general": "The crystal is relaxed with density functional theory in VASP, a plane-wave PAW code, using r²SCAN, a meta-GGA functional, with spin. DFT starts from a learned potential's guess (PET-MAD or PET-OMat) where that lies near the starting structure, and from the starting structure too where the guess goes far. A few collinear magnetic orders are tried wherever a moment survives, and the relaxation keeps the starting symmetry unless such an order lowers it. All this is at 0 K, for perfectly ordered crystals, without zero-point energy, spin–orbit coupling, a Hubbard U or long-range dispersion forces. VASP gives the energies, forces and stresses, and our own optimiser moves the atoms and the cell, with the stress corrected for the finite cutoff."}, "values": {"volume_Å3_per_atom": 9.41, "density_g_per_cm3": 4.62, "formation_energy_eV_per_atom": -2.908, "cohesive_energy_eV_per_atom": 5.75, "band_gap_eV": 4.77, "least_direct_gap_eV": 4.77, "magnetic_order": "none"}, "structure": {"origin_choice": 2, "cell": {"a": 8.078}, "sites": [["Zn", "8a", 0.125, 0.125, 0.125], ["Al", "16d", 0.5, 0.5, 0.5], ["O", "32e", 0.2642, 0.2642, 0.2642]], "relaxed_in": "r²SCAN", "starting_structure": "a measured one from the Crystallography Open Database", "before_relaxation": {"space_group": "Fd-3m", "origin_choice": 2, "cell": {"a": 8.085}, "sites": [["Zn", "8a", 0.125, 0.125, 0.125], ["Al", "16d", 0.5, 0.5, 0.5], ["O", "32e", 0.2644, 0.2644, 0.2644]]}}, "measured": ["Measured at an unlisted temperature: a = 8.085 Å (Popovic et al., American Mineralogist, 2009; COD 9013642). The relaxed volume is 0.3% smaller. In the measured cell, the relaxed fractional coordinates put every atom within 0.01 Å of its measured place."], "notes_on_the_results": {"notes": ["Relaxed ZnAl₂O₄: space group Fd-3m, 14 atoms in the primitive cell, 9.41 Å³ per atom, 4.62 g/cm³", "Neighbours: Zn has 4 O at 1.95 Å [ZnO₄ tetrahedron]. Al has 6 O at 1.91 Å [AlO₆ octahedron, angles 83 to 97°]. O has 3 Al at 1.91 Å and 1 Zn at 1.95 Å. The shortest Al–Al distance is 2.86 Å, Zn–Al 3.35 Å and Zn–Zn 3.50 Å.", "Formation energy: −2.908 eV per atom, from hcp Zn (space group P6_3/mmc), fcc Al (space group Fm-3m) and O₂ molecules.", "Magnetism: no moments survive from a start with parallel spins.", "Band gap (r²SCAN): 4.77 eV, direct, at Γ."]}, "run_times": {"this_calculation": ["VASP, r²SCAN single point, 2 runs (14 atoms): 74 s (4×4×4 k-mesh, spin-polarised, light settings) and 90 s (6×6×6 k-mesh) on 4 vCPUs (Intel Xeon).", "The learned potential PET-OMat, finite-difference Hessian to precondition DFT's relaxation (14 atoms): 11 s on 4 vCPUs (AMD EPYC).", "VASP, r²SCAN relaxation (14 atoms, 4×4×4 k-mesh, 2 steps): 1.8 min on 4 vCPUs (Intel Xeon).", "VASP, r²SCAN single point with band energies (14 atoms, 4×4×4 k-mesh, bands at 43 k-points): 2.8 min on 4 vCPUs (Intel Xeon).", "Together these used 30 vCPU-minutes."]}}